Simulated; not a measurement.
{"formula": "Sc3RuPd2Ga3", "space_group": "P-62m", "property": "relaxed structure and formation energy", "method": {"name": "r²SCAN", "program": "dft", "known_error": "On alloys and other crystals with few anions or none in our tests, it missed measured formation enthalpies by 0.05 eV per atom and volumes by 1.5% on average. Its competing phases and elements may have used any of our builds. Put on one zero, their energies agreed within 0.13 meV per atom in nine of ten, but about one magnetic run in fifty ended in another state."}, "notes": ["A learned potential took the relaxation's first steps, and DFT finished it. No distortion of lower symmetry was looked for, except any that an order of spins or orbitals brings, so the crystal may be unstable against one.", "The hull is built from a list of measured and predicted phases of these elements, in the same method. Most of those were relaxed by a learned potential and then loosely by DFT, which in a few left the potential's cell as it was.", "In our tests the cohesive energies of 22 transition metals missed by 0.4 eV per atom on average, and a compound carries its elements' errors in proportion.", "The states at the Fermi level are averaged over about 0.1 eV.", "The formation energy is relative to hcp Sc (ferromagnetic in r²SCAN, unlike the real metal; the moments lower that metal by about 40 meV per Sc atom), hcp Ru, fcc Pd (ferromagnetic in r²SCAN, unlike the real metal; the moments lower that metal by about 10 meV per Pd atom) and α-Ga.", "Our list of phases has no other structure of this formula, so none was compared."], "structure": {"cell": {"a": 7.348, "c": 3.241}, "sites": [["Sc", "3f", 0.3832, 0, 0], ["Ru", "1a", 0, 0, 0], ["Pd", "2d", "1/3", "2/3", 0.5], ["Ga", "3g", 0.722, 0, 0.5]], "relaxed_in": "r²SCAN", "before_relaxation": {"source": "a calculated one from the Open Quantum Materials Database", "space_group": "P-62m", "cell": {"a": 7.391, "c": 3.266}, "sites": [["Sc", "3f", 0.3824, 0, 0], ["Ru", "1a", 0, 0, 0], ["Pd", "2d", "1/3", "2/3", 0.5], ["Ga", "3g", 0.7214, 0, 0.5]]}}, "values": {"formation_energy_eV_per_atom": -0.815, "energy_above_hull_meV_per_atom": 2, "cohesive_energy_eV_per_atom": 4.71, "band_gap_eV": 0.0, "states_at_fermi_level_per_eV_per_atom": 0.61, "unenhanced_sommerfeld_coefficient_mJ_per_K2_per_mol_of_atoms": 1.43, "density_g_per_cm3": 7.21, "volume_Å3_per_atom": 16.84, "magnetic_order": "none", "dimensions_of_bonding": 3, "is_polar": false, "nearest_neighbours_Å": {"Ru–Ga": 2.61, "Pd–Ga": 2.68, "Sc–Pd": 2.8}, "neighbours": {"Sc": "4 Pd at 2.80 Å, 1 Ru at 2.82 Å, 6 Ga (2 at 2.97 and 4 at 3.00 Å) and 2 Sc at 3.24 Å", "Ru": "6 Ga at 2.61 Å and 3 Sc at 2.82 Å", "Pd": "3 Ga at 2.68 Å, 6 Sc at 2.80 Å and 2 Pd at 3.24 Å", "Ga": "2 Ru at 2.61 Å, 2 Pd at 2.68 Å, 6 Sc (2 at 2.97 and 4 at 3.00 Å) and 2 Ga at 3.24 Å"}, "shortest_distances_of_other_pairs_Å": {"Ru–Ru": 3.24}, "lowest_mixture_of_other_formulas": [{"formula": "ScPdGa", "space_group": "Pnma", "share_of_atoms": 0.667, "formation_energy_eV_per_atom": -0.892, "structure_is_from": "the Materials Project"}, {"formula": "ScRuGa", "space_group": "P-62m", "share_of_atoms": 0.333, "formation_energy_eV_per_atom": -0.665, "structure_is_by_analogy": true}], "energy_above_that_mixture_meV_per_atom": 2}, "notes_on_the_results": {"notes": ["The relaxed crystal is itself among the listed phases, one from OQMD.", "No lower state came from starting with parallel spins."]}, "run_times": {"relaxation_and_ground_state": ["The learned potential PET-MAD, first guess at the structure, which DFT may not use (9 atoms): 15 s on 4 vCPUs (AMD EPYC).", "r²SCAN single point, 5 runs (9 atoms): from 8 s (275 k-points, light settings) to 19 s (735 k-points) on 4 vCPUs (AMD EPYC), summing to 69 s.", "r²SCAN relaxation (9 atoms, 300 k-points, 5 steps): 23 s on 4 vCPUs (AMD EPYC).", "r²SCAN single point with band energies (9 atoms, 324 k-points, bands at 144 k-points): 29 s on 4 vCPUs (AMD EPYC).", "Together these used 9.1 vCPU-minutes."]}}